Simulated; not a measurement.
{"fragment": "SiH2Cl", "formula": "SiH2Cl", "covered_by": "Cl*, 14 in the cell, or 9.2 a nm²", "face": "TaSi₂(10-12)", "about": "Part of a network of reactions for the thermal atomic layer deposition of TaSi2 on itself. The slab was cut from the crystal at rev-vdW-DF2's lattice (a = 4.800, c = 6.586 Å), and is 7.6 Å thick, with its lowest 52% of atoms held and Si outermost. In rev-vdW-DF2 it had the lowest surface energy of 24 endings of 6 low-index faces that aren't polar, each in its smallest cell, at chemical potentials midway between those of the film's equilibria with its two neighbouring solids. In rev-vdW-DF2's tests of this slab with Cl, CO and an adatom, a finer k-mesh than the energies' moved an energy of adsorption by up to 0.009 eV (0.6%), a wider cell (where the site was the same) by 0.01 eV (0.7%), and more held layers by 0.06 eV (3.8%), where the percentages are of those energies' mean size.", "method": "Plane-wave PAW DFT in our DFT code. rev-vdW-DF2 made the structures and vibrations, from starts that learned potentials proposed, and r²SCAN+rVV10, optB88-vdW and RPBE are single points on those structures. optB88-vdW is close kin to rev-vdW-DF2, so their agreement shows little. RPBE has no dispersion, so it binds large fragments too weakly, to the slab and to each other. A star marks what is adsorbed. Energies are electronic, with no zero-point energy unless they say so. PET-MAD ran with D3 dispersion. The slab is Ta27Si60, with its lowest 45 atoms held, in a cell of 1.53 nm² by 25 Å, with a dipole correction. Its k-mesh is 2×2 shifted for structures and 3×3 shifted for energies, which are extrapolated from a Gaussian smearing of 0.2 eV. Each energy had a search for lower electronic states. rev-vdW-DF2's also tested for a magnet, and the other methods have spin only where it found one. In a bond or a structure the slab's atoms are marked (s) and the layer's (l), and z is from the slab's highest atom under the layer alone. Atoms count as bonded within 1.22 times the sum of their covalent radii plus 0.1 Å, and hollows of different stacking aren't told apart. Wavenumbers are with the slab held still, so by the reduced mass the stretch of a bond to one of its atoms is too low, by up to about half where that atom is much the lighter. The layer is held still too, so the stretch of a heavy atom's bond to one of its light atoms can be several times too low. The layer's copies are spectators, and whatever the equation names is added to them. Every structure has that same count, which stay whole on the slab but are arranged anew, and its energy is taken against the layer alone, as its own search arranged it, which needn't be the lowest way. What is added can squeeze the spectators into the rest of a small cell, which can cost more than on a wide face at this coverage. Only a metal atom that is added, bare or in a complex, may bond to spectators, and not if one of its ligands is their like. Any other bond to one counts as another species, and so as another step. Whether such a layer would form, or last at a process's temperature, isn't tested here.", "the_layer_alone_in_rev-vdW-DF2": {"copies_by_their_bonds": {"Cl to 1 Si and 1 Ta": 8, "Cl to 1 Si": 6}, "it_rebuilds_the_face": "It moves atoms of the slab by up to about 1.4 Å."}, "known_errors": ["Against 9 binding energies of H, O and small molecules on Ru, Rh and Ir, derived from measurements, the mean absolute error was 0.33 eV (29% of the mean size) in rev-vdW-DF2, 0.49 (43%) in r²SCAN+rVV10, 0.33 (29%) in optB88-vdW and 0.29 (25%) in RPBE. In rev-vdW-DF2, all of them were too strong. RPBE's error is mostly that of NH₃ and two alkanes, which it binds too weakly or not at all. In rev-vdW-DF2, 7 differences between them of over 0.2 eV (0.61 on average) were 25% off, and 100% had the right sign. So rev-vdW-DF2 missed our pass mark (0.2 eV and 25%, with differences under 50% off and 85% right in sign). Trends between faces are barely tested. No measured case had a halogen, a precursor or a large ligand, or was on Mo or a compound.", "That check is of clean faces. Among spectators only two values were checked, water's binding among O on Ru and CO's barrier to burning among O on Rh (with 0.44 of a layer, against the measured 0.5), and the mean absolute error was 0.18 eV (20% of the mean size) in rev-vdW-DF2, 0.33 (37%) in r²SCAN+rVV10, 0.18 (21%) in optB88-vdW and 0.27 (30%) in RPBE. These are too few for a pass.", "A lower arrangement may exist. A fragment that is no step's reactant has seldom had such a start.", "Of 161 random states and tops on covered faces, a search twice as long from another seed found one lower by over 0.1 eV for 29 (18%), by 1.12 eV at most, and only a higher one for 25. It found one for 1 of the 2 that had none.", "In 14 random cases with no spin in the narrower cells, VASP's r²SCAN+rVV10 gave the saddles' heights over their two ends within 0.008 eV of this program's on average (1.0% of their mean size), and 0.04 eV at worst."], "search": "The learned potential PET-MAD relaxed 118 starts, and then 64 changes to the lowest. Some were set aside, as a spectator rose out of contact with the slab (19 starts); it bonded to a spectator (14 starts); one of the slab's atoms left its site (10 starts); it broke up (6 starts). Another learned potential relaxed the lowest again. DFT relaxed 5 of the proposed structures.", "reaction": "SiH4(g) + HCl(g) → SiH2Cl* + 1.5 H2(g)", "its_energy_eV": {"covered": {"rev-vdW-DF2": -0.55, "r²SCAN+rVV10": -0.44, "optB88-vdW": -0.54, "RPBE": 0.77, "range": "1.32 eV, 230% of their mean size (0.11 eV without RPBE)", "signs": "differ, but only by RPBE's"}, "clean": {"rev-vdW-DF2": -1.77, "r²SCAN+rVV10": -1.87, "optB88-vdW": -1.58, "RPBE": -0.99}}, "rise_from_the_clean_face_eV": {"rev-vdW-DF2": 1.22, "r²SCAN+rVV10": 1.42, "optB88-vdW": 1.04, "RPBE": 1.77, "range": "0.73 eV, 54% of their mean size (0.38 eV without RPBE)", "signs": "agree"}, "in_rev-vdW-DF2": {"bonded": "Si to 1 Si", "bonded_on_the_clean_face": "Si to 2 Si and 2 Ta; H to 1 Ta (×2)", "bonds_to_the_slab_Å": {"Si1–Si(s)": [2.39]}, "own_bonds_Å": {"Si1–H2": 1.48, "Si1–H3": 1.49, "Si1–Cl4": 2.08}, "bader_charge_e": 0.1, "bader_charges_e": {"Si1": 2.08, "H2": -0.62, "H3": -0.63, "Cl4": -0.73}, "work_function_eV": {"the_layer_alone": 5.46, "with_it": 5.53}, "wavenumbers_cm-1": "77 80 125 168 265 508 517 679 762 888 2164 2207", "to_the_nearest_spectators_Å": ["H3–Cl(l) 2.86", "Si1–Cl(l) 3.07", "Cl4–Cl(l) 3.37"], "structure_Å": "Si1 0.00 0.00 1.33; H2 0.24 1.37 1.85; H3 -1.46 -0.31 1.31; Cl4 0.87 -1.30 2.70; Si(s) 0.71 -0.14 -0.95; Cl(l) -3.85 -1.77 1.91; Cl(l) 2.84 0.93 0.64; Cl(l) 3.50 -2.22 0.80"}, "doubts": ["Some of these results are doubtful; see the notes after them."], "notes_on_the_results": {"doubts": ["SiH2Cl*, with the layer, moves an atom of the slab by about 1.34 Å, so it doesn't simply lie on the face as that was cut.", "The layer itself may not last. In rev-vdW-DF2 a structure of it in which one of the slab's atoms left its site lay 0.32 eV lower, and was set aside."]}, "run_times": ["a search for a fragment's layers with the learned potential PET-MAD (108 atoms): 3,490 s on 16 vCPUs (AMD EPYC).", "anneals by molecular dynamics, and relaxations with a learned potential, and not DFT (101 atoms): 125 s on one shared H100.", "relaxations with a learned potential, and not DFT, 2 runs (101 to 105 atoms): 1 to 2 s each on one shared H100.", "rev-vdW-DF2 relaxation of a slab in our DFT code, 10 runs (101 to 105 atoms): 119 to 436 s each on 16 vCPUs (AMD EPYC, Intel Xeon).", "rev-vdW-DF2 single point on a slab in our DFT code, with a search for lower electronic states, 3 runs (101 to 105 atoms): 53 to 477 s each on 16 vCPUs (AMD EPYC, Intel Xeon).", "a search for a fragment's poses with the learned potential PET-MAD (91 atoms): 134 s on 16 vCPUs (AMD EPYC).", "a search for a fragment's poses among spectators with the learned potential PET-MAD (105 atoms): 771 s on 16 vCPUs (AMD EPYC).", "r²SCAN+rVV10 single point on a slab in our DFT code, with a search for lower electronic states, 2 runs (101 to 105 atoms): 291 to 322 s each on 16 vCPUs (AMD EPYC).", "optB88-vdW single point on a slab in our DFT code, with a search for lower electronic states, 2 runs (101 to 105 atoms): 76 to 100 s each on 16 vCPUs (AMD EPYC).", "RPBE single point on a slab in our DFT code, with a search for lower electronic states, 2 runs (101 to 105 atoms): 56 to 134 s each on 16 vCPUs (AMD EPYC, Intel Xeon).", "rev-vdW-DF2 force constants of an adsorbate by finite differences in our DFT code (105 atoms): 407 s on 16 vCPUs (AMD EPYC)."]}